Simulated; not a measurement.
{"formula": "Sc0.25Bi0.75VO4", "space_group": "I4_1/amd", "property": "random alloy", "of": {"alloy": "Sc1-xBixVO4", "x": 0.75}, "method": {"name": "r²SCAN on a special quasirandom cell of 96 atoms, at 0 K and without the entropy of mixing; the gap is HSE06's without spin–orbit coupling, self-consistent on one k-point, plus what a dense mesh adds in the end members, and with degenerate band edges averaged", "program": "The DFT code, and icet 4.0 for the arrangement", "known_error": "In our tests on 25 oxides of early transition metals to which it gave 2 to 4 eV, HSE06 missed the measured gap, mostly an edge of absorption, by 0.4 eV on average, and was usually too wide."}, "notes": ["In our tests two codes' mixing energies differed by up to 1.3 meV per atom, which here would be 0.04 eV in the interaction parameter.", "The cell holds only 4 Sc atoms, so it is a rough stand-in for a random alloy, above all for the bowing.", "The distances are means over each shared site's 8 nearest atoms.", "Our list of phases has no other structure of this formula, so none was compared.", "Coordinates of k are in the reciprocal axes of the conventional cell."], "structure": {"origin_choice": 2, "cell": {"a": 7.178, "c": 6.365}, "sites": [[{"Sc": 0.25, "Bi": 0.75}, "4a", 0, 0.75, 0.125], ["V", "4b", 0, 0.25, 0.375], ["O", "16h", 0, 0.0662, 0.2039]], "relaxed_in": "r²SCAN", "starting_structure": "one between the relaxed ScVO4 and BiVO4, both begun in the structure of ScVO4, which is a measured one from the Crystallography Open Database"}, "values": {"band_gap_eV": 3.93, "band_gap_with_spin_orbit_eV": 3.75, "gap_type": "direct", "valence_top_at": "near k = (0, 0, 0.67)", "conduction_bottom_at": "near k = (0, 0, 0.67)", "gaps_to_the_conduction_edge_at_other_points_eV": {"Γ": 4.04}, "bowing_at_this_x_eV": 1.45, "bowing_with_spin_orbit_eV": 1.6, "end_members_gaps_in_this_structure_eV": {"ScVO4": 4.16, "BiVO4": 3.75}, "mixing_energy_meV_per_atom": 12.8, "interaction_parameter_eV_per_shared_site": 0.411, "formation_energy_eV_per_atom": -2.358, "density_g_per_cm3": 5.73, "volume_Å3_per_atom": 13.66, "volume_above_vegards_law_percent": 0.2, "mean_nearest_neighbour_distances_Å": {"Sc–O": 2.29, "Bi–O": 2.44}}, "ground_state": {"method": "r²SCAN", "program": "dft", "energy_above_hull_meV_per_atom": 13}, "notes_on_the_results": {"notes": ["The gap with spin–orbit coupling is HSE06's, less the 0.18 eV that the coupling takes from r²SCAN's gap in this cell.", "The bowing is of the gap near k = (0, 0, 0.67), which is 5.56 eV in ScVO4 and 3.75 in BiVO4.", "The structure is the supercell's average, in ScVO4's symmetry, and the atoms lie up to 0.25 Å from its sites. A learned potential took the relaxation's first steps, and DFT finished it.", "The formation energy is relative to rhombohedral Bi, hcp Sc (ferromagnetic in r²SCAN, unlike the real metal; the moments lower it by about 40 meV per atom), bcc V and O₂ molecules."]}, "run_times": {"this_property": ["r²SCAN single point, 7 runs (12 atoms): from 6 s (4×4×4 k-mesh, spin-polarised) to 9 s (256 k-points) on 4 vCPUs, summing to 49 s.", "r²SCAN relaxation, 4 runs (12 atoms): from 6 s (4×4×4 k-mesh, 2 steps) to 10 s (72 k-points, 7 steps) on 4 vCPUs, summing to 36 s.", "r²SCAN relaxation (96 atoms, 2×2×2 k-mesh, 5 steps): 78 s on 16 vCPUs (AMD EPYC).", "r²SCAN single point with band energies, 7 runs (12 atoms): from 5 s (2×2×2 k-mesh, bands at 2 k-points) to 10 s (4×4×4 k-mesh, bands at 61 k-points) on 4 vCPUs, summing to 52 s.", "r²SCAN single point with band energies (96 atoms, 1 k-point, bands at 2 k-points): 18 s on 16 vCPUs (AMD EPYC).", "The learned potential PET-OMat, first guess at the structure, which DFT may not use (12 atoms): 17 s on 4 vCPUs (AMD EPYC).", "The learned potential PET-MAD, relaxations of the shaken end members, with the choice of their supercell (96 atoms): 62 s on 4 vCPUs (AMD EPYC).", "HSE06 single point with band energies, 4 runs (12 atoms, bands at 2 k-points): from 11 s (32 k-points) to 41 s (4×4×4 k-mesh) on 16 vCPUs (AMD EPYC), summing to 1.8 min.", "icet and the learned potential PET-MAD, search for a special quasirandom structure, and its relaxation to start DFT from (96 atoms): 85 s on 4 vCPUs (AMD EPYC).", "r²SCAN+SOC single point with band energies, 2 runs (12 atoms, 2×2×2 k-mesh, bands at 2 k-points): 7 to 8 s each on 4 vCPUs (AMD EPYC).", "r²SCAN+SOC single point with band energies (96 atoms, 1 k-point, bands at 1 k-point): 65 s on 16 vCPUs (AMD EPYC).", "HSE06 single point with unfolded bands (96 atoms, 1 k-point, bands at 2 k-points): 15 min on 16 vCPUs (AMD EPYC).", "Together these used 5.5 vCPU-hours.", "Its runs, timed or not, include those on its pure end members."]}}